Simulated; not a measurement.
{"formula": "TiPdCu", "space_group": "Pnma", "property": "optical response and colour of a metal", "method": {"name": "r²SCAN", "program": "dft", "known_error": "In our tests on 21 metals, its reflectance near 633 nm missed the measured one by 4 percentage points in the median, but by 19 to 28 in copper, TiN and AuAl₂, and in an earlier test by 38 in VN."}, "notes": ["The spectrum is that of independent particles, without local fields or spin–orbit coupling. The free electrons' damping isn't calculated, but taken as 0.1 eV. The transitions between bands are smeared by 0.1 eV, and their lifetimes, which would smooth peaks and dips, are left out.", "A reflectance is a flat surface's at normal incidence, and the colour is that of its mirror reflection in daylight. They and ε are means over polarisations. The film is free-standing and has that mean ε, and the sunlight is AM1.5G. The sphere is far smaller than the wavelength, and a value for a range is a mean over photon energy. The dip is the lowest clear local minimum from 390 to 750 nm, and its place is only rough.", "r²SCAN puts the filled d bands of Cu too high, so any transitions from them begin too low, in a true metal by some tenths of an eV.", "The lowest plasmon is taken as the first energy at which ε₁ rises through zero with an ε₂ under 2, or under 5 if that zero is sharp. The strongest peak of energy loss can lie far higher. Over 8 eV ε₁ often grazes zero, so the plasmon can be many eV wide, and another zero could have counted. Its energy hasn't been tested against measurement."], "caution": "The crystal's structure or ground state is in some doubt; see the notes after the results.", "values": {"unscreened_plasma_energy_of_free_electrons_eV": 3.39, "least_unscreened_plasma_energy_over_polarisations_eV": 3.01, "polarisation_of_plasmon_and_onset": "along b", "lowest_plasmon_eV": 11.98, "interband_onset_eV": null, "reflectance_percent": {"450 nm": 48, "550 nm": 49, "633 nm": 49, "650 nm": 49}, "permittivity_at_633_nm": {"ε1": 9.1, "ε2": 20}, "dip_in_reflectance": {"wavelength_nm": 430, "reflectance_percent": 47}, "interband_ε2": {"0.5 eV": 21, "0.75 eV": 34, "1 eV": 23, "1.25 eV": 21, "1.5 eV": 25, "2 eV": 20, "3 eV": 18, "5 eV": 9.4}, "colour_CIELAB": {"L*": 76, "a*": 0, "b*": 1, "C*": 1}, "sunlight_absorbed_by_an_opaque_piece_percent": 48, "daylight_through_a_10_nm_film_percent": 22, "width_of_hyperbolic_range_eV": 0.0, "absorption_of_a_small_sphere_in_water_um2_per_um3": {"400 to 700 nm": 10, "700 to 1350 nm": 4.6}, "mean_interband_ε2_from_800_to_2500_nm": 26}, "structure": {"cell": {"a": 6.447, "b": 3.249, "c": 8.135}, "sites": [["Ti", "4c", 0.1235, 0.25, 0.2419], ["Pd", "4c", 0.1455, 0.25, 0.9113], ["Cu", "4c", 0.1073, 0.25, 0.5813]], "relaxed_in": "r²SCAN", "starting_structure": "a guess, made by putting other elements into another crystal's structure, and relaxing or resizing it with learned potentials"}, "ground_state": {"method": "r²SCAN", "program": "dft", "energy_above_hull_meV_per_atom": 0, "magnetic_order": "none"}, "notes_on_the_results": {"notes": ["The free electrons' plasma energy is 3.39 eV (3.0 along a, 4.0 along b and 3.1 along c). The plasmon is given for light polarised along b, where the crystal conducts best. That polarisation's ε₁ first rises through zero at 0.85 eV, but with an ε₂ of 25 that is too damped to count as a plasmon. The lowest zero that is sharp, or has little loss, is the plasmon at 11.98 eV.", "Up to 8 eV, the mean ε₂ of the transitions between bands has local peaks of 36 at 0.7 eV and 21 at 3.8 eV. For light polarised along b, the ε₂ of the transitions between bands is already over 1 at 0.3 eV, the lowest energy that is looked at, so no onset is given. A clear window, in which it stays under 1 just above the plasmon, is looked for only where the plasmon lies under 5 eV.", "At 633 nm, depending on the polarisation, it reflects 46% along a, 48% along b and 52% along c, a contrast of 6 points.", "The absorption of a small sphere of it in water has no strong, clear peak between 0.5 and 5 eV, but rises to 55 μm² per μm³ by 5 eV. The sphere's plasmon needs ε₁ near −3.5 and a small ε₂.", "From 0.39 eV to 1.03 eV, ε₁ is negative for one polarisation and positive for another, and that is the widest of several such stretches. But to count as hyperbolic it has to be larger in size than ε₂ in both, and no such range is 0.05 eV wide. Within that stretch it comes nearest at 0.47 eV, where ε is 24 + 32i along a, −23 + 27i along b and 2.6 + 28i along c.", "The remaining notes are on the crystal's structure and ground state.", "Learned potentials relaxed some other structures of this formula and put them higher, and DFT didn't calculate them, so one may still be lower."]}, "run_times": {"this_property": ["r²SCAN single point with independent-particle optics (12 atoms, 360 k-points, 180-point k-mesh for the optics, 193 bands, k·p interpolation between the k-points): 3.2 min on 4 vCPUs (Intel Xeon)."]}}